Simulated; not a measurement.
{"formula": "BaPdIrO6", "space_group": "P312", "property": "phonon spectrum", "method": {"name": "harmonic phonons by finite displacements in r²SCAN", "program": "The DFT code for the forces and phonopy 4.13 for the interpolation, with our own scripts for the force constants and sums", "known_error": "In our tests of r²SCAN on magnetic insulators, mostly with a U, the highest optical frequency at Γ, without any longitudinal shift, was typically 1% from the measured one and at worst 35% (17 crystals), and the entropy, which lacks the spins' part, up to 22% too low (4)."}, "notes": ["The force constants are from frozen waves at 8 distinct wavevectors, on a superlattice that is at least 11 Å across.", "The LO–TO splitting is from Born charges and ε∞ found by perturbation theory with PBEsol+U, on the crystal as relaxed in PBEsol+U, with a U of 2.5 eV on Ir, so the longitudinal modes and the highest frequency are less sure than the rest.", "The sums over the modes are given whether or not the crystal survives to each temperature, and leave out anharmonicity, thermal expansion and the spins' part.", "An instability between the calculated wavevectors could be missed, as could a weak one to a uniform strain.", "The Debye temperature is that of a Debye spectrum with the same mean frequency, and can lie far from the usual one, which rests on the sound waves.", "The dispersion's lines are in the reciprocal axes of the conventional cell, and run from Γ up to the wave that doubles the primitive cell. A point with * is interpolated, which is least sure for the lowest branches, and can make a real mode imaginary. At ζ = 0 the longitudinal modes have their shift for that direction.", "The values leave out spin–orbit coupling.", "The remaining notes are on the crystal's structure and ground state.", "The magnetic orders were compared without spin–orbit coupling, which is strong on Ir, and can change which is lowest.", "r²SCAN can choose the wrong magnetic order, or give one to a crystal that really has none."], "caution": "The crystal's structure or ground state is in some doubt; see the notes after the results.", "structure": {"cell": {"a": 5.228, "c": 5.766}, "sites": [["Ba", "1a", 0, 0, 0], ["Pd", "1d", "1/3", "2/3", 0.5], ["Ir", "1f", "2/3", "1/3", 0.5], ["O", "6l", 0.3784, 0.0094, 0.6859]], "relaxed_in": "r²SCAN", "starting_structure": "a calculated one from the Alexandria database"}, "values": {"has_imaginary_modes": false, "highest_frequency_cm-1": 693, "optical_frequencies_at_gamma_cm-1": [88, 88, 104, 178, 223, 223, 228, 282, 282, 304, 304, 316, 497, 497, 512, 529, 529, 563, 563, 568, 574, 603, 603, 693], "frequencies_at_zone_boundary_cm-1": {"L": [37, 64, 78, 98, 99, 120, 162, 207, 222, 223, 236, 279, 283, 326, 329, 486, 513, 526, 537, 539, 559, 574, 578, 588, 622, 622, 682], "M": [49, 56, 87, 90, 103, 116, 160, 210, 220, 226, 240, 273, 288, 323, 329, 487, 512, 528, 530, 545, 559, 574, 575, 592, 599, 649, 682], "A": [50, 50, 75, 75, 82, 145, 182, 217, 217, 234, 283, 283, 307, 307, 311, 500, 500, 512, 529, 529, 566, 570, 570, 592, 592, 645, 683]}, "dispersion_cm-1": {"(ζ, 0, 0)": {"ζ = 0": [0, 0, 0, 88, 96, 104, 178, 223, 223, 228, 283, 283, 304, 304, 316, 497, 512, 527, 529, 546, 563, 564, 568, 574, 603, 634, 693], "ζ = 1/4": [25, 51, 80, 82, 104, 109, 157, 216, 218, 232, 261, 282, 294, 312, 325, 494, 509, 529, 530, 550, 561, 567, 576, 582, 601, 653, 687], "ζ = 1/2": [49, 56, 87, 90, 103, 116, 160, 210, 220, 226, 240, 273, 288, 323, 329, 487, 512, 528, 530, 545, 559, 574, 575, 592, 599, 649, 682]}, "(ζ, ζ, 0)": {"ζ = 0": [0, 0, 0, 88, 96, 104, 178, 223, 223, 228, 283, 283, 304, 304, 316, 497, 512, 527, 529, 546, 563, 564, 568, 574, 603, 634, 693], "ζ = 1/3*": [63, 67, 86, 100, 105, 112, 162, 190, 192, 245, 249, 282, 294, 312, 327, 481, 504, 527, 536, 546, 556, 574, 576, 581, 630, 632, 681], "ζ = 1/2": [49, 56, 87, 90, 103, 116, 160, 210, 220, 226, 240, 273, 288, 323, 329, 487, 512, 528, 530, 545, 559, 574, 575, 592, 599, 649, 682]}, "(0, 0, ζ)": {"ζ = 0": [0, 0, 0, 88, 88, 137, 179, 223, 223, 233, 283, 283, 304, 304, 316, 497, 497, 512, 529, 529, 563, 563, 568, 603, 603, 617, 693], "ζ = 1/4*": [31, 32, 58, 83, 83, 141, 180, 220, 221, 233, 282, 284, 304, 306, 314, 498, 499, 512, 528, 530, 565, 567, 567, 598, 598, 630, 690], "ζ = 1/2": [50, 50, 75, 75, 82, 145, 182, 217, 217, 234, 283, 283, 307, 307, 311, 500, 500, 512, 529, 529, 566, 570, 570, 592, 592, 645, 683]}}, "density_of_states": {"bin_width_cm-1": 40, "percent_of_modes": [1, 10, 9, 5, 2, 10, 4, 10, 4, 0, 0, 0, 8, 13, 13, 6, 2, 4]}, "mean_frequency_cm-1": 356, "mean_frequency_by_element_cm-1": {"Ba": 90, "Pd": 255, "Ir": 193, "O": 444}, "debye_temperature_of_the_mean_frequency_K": 682, "widest_gap_cm-1": 150, "branch_groups": [{"branches": 7, "range_cm-1": [0, 182], "kinetic_energy_percent": {"Ba": 42, "Ir": 27, "O": 17, "Pd": 15}}, {"branches": 8, "range_cm-1": [188, 331], "kinetic_energy_percent": {"O": 71, "Pd": 18, "Ir": 10}}, {"branches": 11, "range_cm-1": [481, 654], "kinetic_energy_percent": {"O": 92}}, {"branches": 1, "range_cm-1": [680, 693], "kinetic_energy_percent": {"O": 100}}], "zero_point_energy_meV_per_atom": 66.1, "vibrational_free_energy_meV_per_atom": {"50 K": 66, "100 K": 63, "200 K": 53, "298 K": 34, "600 K": -57, "1000 K": -234}, "vibrational_entropy_J_per_K_mol_atoms": {"50 K": 2.4, "100 K": 6.5, "200 K": 14.5, "298 K": 21.2, "600 K": 36.2, "1000 K": 48.3}, "isochoric_heat_capacity_J_per_K_mol_atoms": {"50 K": 4.0, "100 K": 8.3, "200 K": 14.9, "298 K": 18.9, "600 K": 23.1, "1000 K": 24.2}, "isochoric_specific_heat_at_298_K_J_per_g_K": 0.32, "mean_on_site_force_constant_N_per_m": {"Ba": 77, "Pd": 555, "Ir": 701, "O": 214}, "rms_displacement_along_one_axis_at_298_K_Å": {"Ba": 0.097, "Pd": 0.072, "Ir": 0.072, "O": 0.099}, "rms_displacement_along_one_axis_at_0_K_Å": {"Ba": 0.039, "Pd": 0.032, "Ir": 0.028, "O": 0.058}, "rms_displacement_by_axis_at_298_K_Å": {"Ba": {"c": 0.078, "perpendicular to c": 0.106}, "Pd": {"c": 0.082, "perpendicular to c": 0.067}, "Ir": {"c": 0.082, "perpendicular to c": 0.066}, "O": {"c": 0.107, "perpendicular to c": 0.096}}}, "ground_state": {"method": "r²SCAN", "program": "dft", "energy_above_hull_meV_per_atom": 11, "magnetic_order": "antiferromagnetic"}, "notes_on_the_results": {"notes": ["The optical frequencies at Γ are without the shift of the longitudinal modes, which takes none above the highest.", "The zone's boundary is listed only where a wave doubles the cell. The softest mode there has 37% of its kinetic energy on Ba, 28% on Ir, 21% on O and 15% on Pd, and moves the atoms mostly perpendicular to c. O moves furthest.", "The forces are those of its calculated antiferromagnetic order at 0 K.", "The remaining notes are on the crystal's structure and ground state.", "Without a U, the gap in r²SCAN of a compound with moments on an open d shell can be several times too narrow."]}, "run_times": {"this_property": ["r²SCAN single point, 104 runs (spin-polarised): from 21 s (18 atoms, 256 k-points) to 5.0 min (72 atoms, 64 k-points) on 16 vCPUs, summing to 4.7 h.", "PBEsol+U single point, 14 runs (18 atoms, spin-polarised): from 10 s (32 k-points, light settings) to 31 s (196 k-points) on 4 vCPUs (AMD EPYC), summing to 4.4 min.", "PBEsol+U search for the lowest filling of the orbitals, 2 runs (18 atoms, 12 k-points, spin-polarised, light settings): 7 to 8 s each on 4 vCPUs (AMD EPYC).", "PBEsol+U relaxation (18 atoms, 75 k-points, spin-polarised, 5 steps): 15 s on 16 vCPUs (AMD EPYC).", "PBEsol+U single point with band energies, 2 runs (18 atoms, 196 k-points, spin-polarised): 20 s (bands at 40 k-points) and 23 s (bands at 70 k-points) on 16 vCPUs (AMD EPYC).", "PBEsol+U DFPT permittivity and Born charges with their ground state (18 atoms, 196 k-points, further k-points of its own for the field's response, spin-polarised): 37 s on 16 vCPUs (AMD EPYC).", "phonopy, phonon spectrum and thermal properties from given force constants (9 atoms): 2 s on 4 vCPUs (Intel Xeon).", "phonopy, phonon density of states from given force constants (9 atoms): 2 s on 4 vCPUs (Intel Xeon).", "phonopy, phonon dispersion from given force constants (9 atoms): 1 s on 4 vCPUs (Intel Xeon).", "Together these used 76 vCPU-hours."]}}